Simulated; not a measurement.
{"formula": "Rb2LiPSe4", "space_group": "Fddd", "property": "band gap", "method": {"name": "HSE06, without phonons or spin–orbit coupling, but for the values that name the coupling", "program": "dft", "known_error": "In our tests on 150 semiconductors to which it gave 1 to 4 eV, HSE06 missed the measured gap by 0.3 eV on average, and was up to about 1 eV too narrow in ionic ones."}, "notes": ["HSE06's band edges were sought on its k-mesh, at points where the ground state's bands lie at or near their edges, and where its own levels pointed to a narrower gap. So a place that symmetry doesn't fix is usually taken from those bands, and is only rough.", "Coordinates of k are in the reciprocal axes of the conventional cell."], "values": {"band_gap_eV": 2.68, "gap_type": "indirect", "valence_top_at": "Γ", "conduction_bottom_at": "near k = (0.47, 0, 0)", "least_direct_gap_eV": 2.73, "least_direct_gap_at": "near k = (0.5, 0.03, 0.03)", "band_gap_with_spin_orbit_eV": 2.67}, "structure": {"origin_choice": 2, "cell": {"a": 6.002, "b": 13.322, "c": 24.437}, "sites": [["Rb", "16g", 0.125, 0.125, 0.3047], ["Li", "8a", 0.125, 0.125, 0.125], ["P", "8b", 0.125, 0.125, 0.625], ["Se", "32h", 0.0856, 0.2784, 0.8228]], "relaxed_in": "r²SCAN+rVV10", "starting_structure": "a calculated one from the Alexandria database"}, "ground_state": {"method": "r²SCAN+rVV10", "program": "dft", "energy_above_hull_meV_per_atom": 32, "band_gap_eV": 2.02, "magnetic_order": "none"}, "notes_on_the_results": {"notes": ["The gap with spin–orbit coupling is HSE06's, less the 0.01 eV that the coupling takes from the gap in r²SCAN on this structure."]}, "run_times": {"this_property": ["HSE06 single point with band energies (16 atoms, 24 k-points, bands at 3 k-points): 57 s on 16 vCPUs (Intel Xeon).", "r²SCAN single point, 2 runs (16 atoms): 12 s (20 k-points) and 28 s (80 k-points) on 4 vCPUs (Intel Xeon).", "r²SCAN single point with band energies, 2 runs (16 atoms, 20 k-points): 5 s (bands at 26 k-points) and 19 s (bands at 45 k-points) on 16 vCPUs.", "r²SCAN single point with band energies (16 atoms, 20 k-points, bands at 15 k-points): 27 s on 4 vCPUs (Intel Xeon).", "r²SCAN+SOC single point with band energies (16 atoms, 20 k-points, with a search for the band edges over many further k-points): 39 s on 16 vCPUs (Intel Xeon).", "Together these used 36 vCPU-minutes.", "Of these, the runs added for a study of the band edges with spin–orbit coupling (methods run: r²SCAN, r²SCAN+SOC) used 21 vCPU-minutes.", "A calculation may also rest on runs that weren't added for it."]}}